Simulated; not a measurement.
{"property": "core-level binding energies and their shifts (XPS)", "surface": "amorphous SiO₂ with 4.1 OH per nm²", "species": "What this step leaves on the surface.", "step": "Later ligand exchange, on amorphous SiO₂ with 4.1 OH per nm²: first TaCl₅ binds at O–H and loses Cl as HCl; and in this step the grafted group loses Cl as HCl to another O–H", "equation": "O–H* + O–TaCl₄* → (O)₂TaCl₃* + HCl", "notation": "A star marks what is bound to the surface. The atoms before a grafted atom count the surface's hydrogens that its ligands have taken, and it may be bonded to more.", "molecules": ["TaCl₅, tantalum pentachloride", "HCl, hydrogen chloride"], "structure_from": "r²SCAN+rVV10 in our DFT code relaxed it, after a search with a learned potential. In that functional the step's energy is +0.72 eV, where a negative one is downhill. That doesn't show that the step occurs, and the product may have lower forms.", "series": ["Core levels after a step on several surfaces: first TaCl₅ binds at X–H and loses Cl as HCl; and in this step the grafted group loses Cl as HCl to another X–H, changing the surface", "Core levels after a step on amorphous SiO₂ with 4.1 OH per nm²: first MCl₅ binds at O–H and loses Cl as HCl; and in this step the grafted group loses Cl as HCl to another O–H, changing the central atom M", "Core levels after a step on amorphous SiO₂ with 4.1 OH per nm²: first TaL₅ binds at O–H and loses L as HL; and in this step the grafted group loses L as HL to another O–H, changing the ligand L", "Core levels after a step on amorphous SiO₂ with 4.1 OH per nm²: TaCl₅ loses one Cl after another, the first as it arrives from the gas, changing the number of ligands already lost"], "slab": "The slab was cut from a glass that the learned potential PET-MAD-S 1.6 quenched from the melt, and that r²SCAN+rVV10 relaxed to zero stress. Its lower part is held, and the cut bonds there are capped with H or OH. That potential chose which silanols to condense, and annealed the top, and r²SCAN+rVV10 then chose among several forms. Here its cell has 60 O, 29 Si, 10 H, Ta and 3 Cl in all, on 1.45 nm², which makes 0.69 of the added species per nm². This is one patch of 1.5 nm² of one glass, whose sites differ from each other and from other patches'. It has strained small rings, and hollows about 5 Å deep. The clean face is metastable, as a rearranged form of a slab of 101 atoms lies about 1.6 eV lower in r²SCAN+rVV10.", "definition": "A binding energy is the energy that takes one electron out of that atom's core shell, with the other electrons relaxed and the nuclei held, as in the main line of an X-ray photoelectron spectrum (XPS). It counts from the clean face's vacuum level, with the substrate's own lines held where they are on the clean face, as spectra are aligned in practice. A measured spectrum counts from the sample's Fermi level, and so lies several eV lower, so it's the distances between the lines here, the substrate's included, that compare with one. A shift is this line less the other, so that a positive one is a higher binding energy. Its initial-state part is the change in the depth of the shell's Kohn–Sham level without a hole, and its final-state part is the rest, which is negative where the hole is better screened. Satellites, multiplets and vibrations are left out.", "method": "Plane-wave PAW DFT in VASP 6.6.1, in r²SCAN, HSE06 and PBEsol, all on that one structure, with a cutoff of 450 eV, real-space projectors, Gaussian smearing of 0.05 eV, the Γ point, and the Coulomb kernel cut off across the vacuum. The PAW files are O, Si_GW, H, Ta_pv and Cl_GW. Each energy is the difference of two self-consistent total energies, with and without the hole (ΔSCF). The hole is spherical and has no spin, and the rest of the core is frozen. The runs have no spin. The electron leaves the slab. Our own classical correction turns the thin slab, with a hole in every cell, into a thick solid with one hole. It treats the hole as a charge in a layered dielectric (after Komsa and Pasquarello, Phys. Rev. Lett. 110, 095505, 2013), whose permittivity is the slab's own answer to a field in r²SCAN. With a hole the bands' fillings are held, with few or no empty bands, so VASP's warnings of too few bands and of their order are expected. The energy is minimised until a step gains under 3 meV, or for at most 16 steps (twice, if those still gain over 30), in PBEsol from the ground state's orbitals, and then in each other functional from the last one's. That aims at the state which grows out of the ground state, though where the hole pulls an empty level down, electrons can drift into it. Charges are Bader's, from critic2, and count the hole's own. They're only a rough guide to a shift, since a hole makes its atom's basin swell, and the border between two atoms of one element moves easily. So a species' gain of Bader electrons overstates what the hole draws from the slab, most of all where its atom is bonded to the surface. A bond here is a distance within about 0.4 Å of the sum of two covalent radii.", "scale": "The calculation gives only differences, so each functional is made to match one measured line of each element, which no shift depends on: Ta 4f7/2 at 21.6 eV from the Fermi level in tantalum (as given by the X-Ray Data Booklet), with HSE06 made to match r²SCAN on TaCl5 gas instead; Cl 2p3/2 at 207.39 eV in HCl gas (as given by Beach, 1985); O 1s at 539.9 eV in H2O gas (as given by Ozaki et al., 2016); Si 2p3/2 at 107.1 eV in SiH4 gas (our estimate from the 107.3 eV that Ozaki et al., 2016 give for Si 2p, which we take for the doublet's centre). ", "known_errors": "Our lab check was on OH, water and small molecules on oxides, half of them on TiO₂. r²SCAN missed 14 measured shifts between two lines of one element in one sample by 0.30 eV on average, or 11% of their mean size (HSE06 by 0.31 eV and PBEsol by 0.29 eV), and by 1.1 at most, and had the right sign in 14 of the 14 of 0.2 eV or more. It missed 4 distances between lines of unlike elements by 0.34 eV on average, or 0.16% (HSE06 by 0.26 eV and PBEsol by 0.53 eV), and by 0.5 at most. That met our own marks. It had no case like this one, with such a species on this sort of substrate, so these values' errors may be larger. A transition metal's own line in a compound is less sure: r²SCAN missed 6 measured shifts of Ti, Cr, Fe and Co between gases by 0.45 eV on average, or 18% (HSE06 by 0.30 eV). The scale of Ta is set in a metallic crystal, and carries over to other materials less well. On such scales r²SCAN's binding energies of gases were off from measurements by -0.1 to +0.1 eV for Sn, -1.2 to -0.3 eV for Ti, -1.1 to -0.3 eV for Cr, +0.3 to +0.4 eV for Fe and +0.2 to +0.9 eV for Co (at most 0.3%), and no other element was tested. A distance between such a line and another element's has that error too, and shifts between like compounds should be surer. On the molecules by which we chose the PAW files, r²SCAN's shifts differed on average from those of all-electron PySCF, whose whole core relaxes, by 0.19 eV for Ta (6%; 3 molecules; 0.07 eV in the final-state part alone), 0.09 eV for Cl (3%; 7 molecules; 0.03 eV in the final-state part alone), 0.03 eV for O (2%; 8 molecules; 0.05 eV in the final-state part alone) and 0.18 eV for Si (7%; 6 molecules; 0.11 eV in the final-state part alone). In tests on a few insulators and semiconductors, a line moved by 0.03 eV on average and 0.16 at most with the holes twice as far apart, at the same coverage (21 holes, in PBEsol); by 0.03 eV on average and 0.10 at most with a thicker slab (9 holes, in PBEsol); by 0.01 eV on average and 0.08 at most with a finer k-mesh (15 holes, in PBEsol); by 0.03 eV on average and 0.13 at most with a cutoff of 600 eV and exact projectors (9 holes, in r²SCAN). Between our thin slabs of one compound, the distance of the substrate's own lines from each other varies by up to about 0.4 eV (0.7 in SrTiO₃). No shift of a surface species from a free molecule was checked against measurements, and such a one also has the error of the face's vacuum level. The lines are for this coverage, and include the field of the species in the other cells. In three PBEsol tests outside metals, a quarter of the coverage moved a line by 0.14 to 0.37 eV, or 14 to 27% of the species' change to the vacuum level. A line also depends on its structure: bonds 0.02 Å shorter moved one molecule's Hf 4f by 0.22 eV.", "substrate": {"about": "Its own lines are of a hole on one atom near the clean slab's middle, which is only 5 Å under its outermost atoms, moved by their initial-state shifts to the mean of that element's atoms there.", "binding_energy_eV": {"Si 2p3/2": {"r²SCAN": 108.86, "HSE06": 108.91, "PBEsol": 108.59}, "O 1s": {"r²SCAN": 538.2, "HSE06": 538.17, "PBEsol": 538.16}}, "standard_deviation_of_those_atoms'_levels_in_r²SCAN_eV": {"Si": 0.18, "O": 0.16}, "electronic_permittivity_in_the_slab's_middle_in_r²SCAN": 2.3, "change_of_the_vacuum_level_from_the_clean_face's_in_r²SCAN_eV": 0.08}, "lines": [{"line": "Ta 4f7/2", "atom": "Ta1", "which_is": "Ta in Cl3Ta, bonded to 3 Cl, and to 2 O of the surface", "atoms_like_it_with_itself": 1, "bond_lengths_ang": {"Cl": [2.26, 2.33, 2.37], "surface O": [1.84, 1.89]}, "height_over_the_clean_face's_outermost_heavy_atom_ang": 1.0, "binding_energy_eV": {"r²SCAN": 33.24, "HSE06": 33.3, "PBEsol": 32.6}, "shifts": [{"from": "free TaCl5's Ta bonded to 5 Cl", "eV": {"r²SCAN": -0.6, "HSE06": -0.54, "PBEsol": -0.65}, "initial-state_part_in_r²SCAN_eV": -0.14, "final-state_part_in_r²SCAN_eV": -0.46}], "in_r²SCAN": {"bader_charge_without_and_with_the_hole_e": [2.7, 2.48], "species'_gain_of_bader_electrons_with_the_hole": 0.5, "correction_for_the_hole's_images_already_included_eV": 2.46}}, {"line": "Cl 2p3/2", "atom": "Cl2", "which_is": "Cl in Cl3Ta, bonded to Ta", "atoms_like_it_with_itself": 1, "bond_lengths_ang": {"Ta": [2.37]}, "hydrogen_bonds": ["accepted from O, 2.59 Å from the H"], "height_over_the_clean_face's_outermost_heavy_atom_ang": 2.1, "binding_energy_eV": {"r²SCAN": 204.86, "HSE06": 204.92, "PBEsol": 204.85}, "shifts": [{"from": "free TaCl5's Cl bonded to Ta (the mean of 5 such atoms, at 205.97 eV in r²SCAN, which lie from 205.54 to 206.26)", "eV": {"r²SCAN": -1.11, "HSE06": -1.09, "PBEsol": -1.12}, "initial-state_part_in_r²SCAN_eV": -0.64, "final-state_part_in_r²SCAN_eV": -0.47}], "in_r²SCAN": {"bader_charge_without_and_with_the_hole_e": [-0.59, 0.08], "species'_gain_of_bader_electrons_with_the_hole": 0.22, "correction_for_the_hole's_images_already_included_eV": 2.52}}, {"line": "Cl 2p3/2", "atom": "Cl3", "which_is": "Cl in Cl3Ta, bonded to Ta", "atoms_like_it_with_itself": 2, "bond_lengths_ang": {"Ta": [2.33]}, "hydrogen_bonds": ["accepted from O, 2.46 Å from the H"], "height_over_the_clean_face's_outermost_heavy_atom_ang": 1.7, "binding_energy_eV": {"r²SCAN": 205.5, "HSE06": 205.56, "PBEsol": 205.46}, "shifts": [{"from": "free TaCl5's Cl bonded to Ta (the mean of 5 such atoms, at 205.97 eV in r²SCAN, which lie from 205.54 to 206.26)", "eV": {"r²SCAN": -0.47, "HSE06": -0.44, "PBEsol": -0.5}, "initial-state_part_in_r²SCAN_eV": -0.02, "final-state_part_in_r²SCAN_eV": -0.45}], "in_r²SCAN": {"bader_charge_without_and_with_the_hole_e": [-0.56, 0.1], "species'_gain_of_bader_electrons_with_the_hole": 0.21, "range_of_the_like_atoms'_initial-state_shifts_from_this_one_eV": [0.0, 0.3], "correction_for_the_hole's_images_already_included_eV": 2.5}}, {"line": "O 1s", "atom": "O4", "which_is": "surface O bonded to Si, and to Ta of the species", "atoms_like_it_with_itself": 2, "bond_lengths_ang": {"Si": [1.61], "species Ta": [1.89]}, "height_over_the_clean_face's_outermost_heavy_atom_ang": 0.0, "binding_energy_eV": {"r²SCAN": 537.62, "HSE06": 537.64, "PBEsol": 537.65}, "shifts": [{"from": "the substrate's own line", "eV": {"r²SCAN": -0.58, "HSE06": -0.53, "PBEsol": -0.51}, "initial-state_part_in_r²SCAN_eV": 0.17, "final-state_part_in_r²SCAN_eV": -0.75}], "in_r²SCAN": {"bader_charge_without_and_with_the_hole_e": [-1.35, -0.81], "range_of_the_like_atoms'_initial-state_shifts_from_this_one_eV": [0.0, 0.31], "correction_for_the_hole's_images_already_included_eV": 2.39}}], "agreement_of_the_functionals": {"shifts_whose_sign_they_agree_on": 4, "shifts_whose_sign_they_disagree_on": 0, "their_mean_span": "0.07 eV, or 10% of the shifts' mean size"}, "clean_face's_top_atoms'_binding_energies_in_r²SCAN_eV": ["O bonded to H and Si, 0.0 Å deep: 537.80", "O bonded to H and Si, 0.4 Å deep: 538.92", "O bonded to 2 Si, 2.8 Å deep: 538.15"], "structure": {"about": "In Å, with z along the outward normal. The atoms with lines are numbered, and the rest of the species and the slab's nearest atoms follow.", "cell_ang": [[12.048, 0.0, 0.0], [-0.184, 12.041, 0.0], [0.0, 0.0, 23.0]], "atoms": ["Ta1 0.00 0.00 0.00", "Cl2 1.11 1.79 1.07", "Cl3 1.75 -1.35 0.73", "O4 -0.65 -1.48 -0.98", "Cl -1.86 0.21 1.27", "Si -0.65 -2.38 -2.32", "O 0.02 0.95 -1.58", "H 3.08 -2.75 -0.78", "H 3.11 1.15 -0.44", "O -1.85 -3.45 -2.24", "O 0.70 -3.29 -2.34", "O -0.91 -1.42 -3.62", "O 3.21 -3.47 -1.40", "O 3.28 1.04 -1.38", "Si 0.12 2.32 -2.46"]}, "run_times": ["the ground state of a slab in VASP, in PBEsol and then r²SCAN and then HSE06, with its answer to a field (103 atoms): 1,251 s on 16 vCPUs (AMD EPYC).", "a core hole of a slab in VASP, in PBEsol and then r²SCAN and then HSE06, 4 runs (103 atoms): 396 to 518 s each on 16 vCPUs (Intel Xeon)."]}